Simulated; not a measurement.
{"formula": "ScRh2Cu", "space_group": "P4/mmm", "property": "Bader charges", "method": {"name": "r²SCAN, with Bader's analysis of the density", "program": "our DFT code", "known_error": "In our tests on over 100 crystals, our DFT code's and VASP's mean charges of an element differed by 0.01 e in the median, and by about 0.3 e at most, in perchlorates, where our DFT code's match a calculation with all the electrons."}, "notes": ["A Bader charge is not an oxidation state: in a salt it's usually smaller, and in an alloy it also counts how the atoms share the space.", "Our own script averages the atoms' charges, and gives any maximum of the density on a bond between two like atoms of a non-metal or metalloid to those atoms.", "Electrons between the atoms, as in an electride, count as an atom's unless the density has a maximum there."], "caution": "The crystal's structure or ground state is in some doubt; see the notes after the results.", "structure": {"cell": {"a": 3.971, "c": 3.644}, "sites": [["Sc", "1a", 0, 0, 0], ["Rh", "2e", 0, 0.5, 0.5], ["Cu", "1c", 0.5, 0.5, 0]], "relaxed_in": "r²SCAN", "starting_structure": "a calculated one from the Alexandria database"}, "values": {"mean_charges_e": {"Sc": 1.58, "Rh": -0.73, "Cu": -0.11}, "mean_basin_volumes_Å3": {"Sc": 9.3, "Rh": 17.8, "Cu": 12.6}}, "ground_state": {"method": "r²SCAN", "program": "our DFT code", "energy_above_hull_meV_per_atom": 37, "magnetic_order": "ferromagnetic"}, "notes_on_the_results": {"notes": ["The remaining notes are on the crystal's structure and ground state.", "DFT often gives a metal weak moments that the real one lacks, so this one's may not be real."]}, "run_times": {"this_property": ["Our DFT code, r²SCAN single point with Bader charges (4 atoms, 3,600 k-points, spin-polarised): 78 s on 4 vCPUs (AMD EPYC)."]}}